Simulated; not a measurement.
{"formula": "TiNbB4", "space_group": "P6/mmm", "property": "orbital make-up of the electronic states", "method": {"name": "r²SCAN, with Löwdin's projections of the states", "program": "our DFT code", "known_error": "In our tests on 61 crystals, our DFT code and VASP agreed within 0.05 eV on a centre and 1 point on a share nine times in ten, but another choice of orbitals often changes a share by 10 to 60% of itself, and typically moves a centre by 0.1 eV, or by 0.3 for an early metal's d and 0.7 for a metal's p."}, "notes": ["Our DFT code projects the states on free atoms' orbitals, made orthogonal by Löwdin's method, and our own script averages over energy, so counts and shares are approximate.", "A shell's centre is the mean energy of the middle 80% of its filled states, over all its element's atoms, and its marks are the means around their 10% and 90% points. Its count includes its share of the bonds, so a formally empty shell has one too.", "Energies are from the Fermi level, and states are counted down to −17 eV. A shell may have gaps between its marks, so its centre is a mean and needn't be a level. Weight in a distant band can pull a mark far out, and the centre too.", "Densities of states are of both spins, and are converged to about 5%, except beside narrow peaks and in dips. Those at the Fermi level are averaged over about 0.1 eV, so beside a steep edge they take in its tail.", "The rest of the states lies in shells that aren't named, such as most elements' outer s, or in no orbital, as between the atoms. Most metals' empty p shells aren't projected on, so their neighbours' counts and shares take in part of that weight."], "structure": {"cell": {"a": 3.065, "c": 6.538}, "sites": [["Ti", "1a", 0, 0, 0], ["Nb", "1b", 0, 0, 0.5], ["B", "4h", "1/3", "2/3", 0.2417]], "relaxed_in": "r²SCAN", "starting_structure": "a calculated one from the Materials Project"}, "values": {"filled_shells": {"Ti 3d": {"electrons_per_atom": 2.9, "centre_eV": -3.62, "lower_mark_eV": -8.5, "upper_mark_eV": -0.7}, "Nb 4d": {"electrons_per_atom": 4.1, "centre_eV": -4.48, "lower_mark_eV": -9.9, "upper_mark_eV": -1.1}, "B 2p": {"electrons_per_atom": 2.5, "centre_eV": -5.88, "lower_mark_eV": -10.6, "upper_mark_eV": -3.2}}, "states_at_the_fermi_level_per_eV_per_atom": 0.23, "mean_states_per_eV_per_atom_in_ranges_from_the_fermi_level": {"−1.5 to 0 eV": 0.14, "−0.3 to 0 eV": 0.22, "0 to 0.3 eV": 0.26, "0 to 1.5 eV": 0.41}, "shares_at_the_fermi_level_percent": {"Nb 4d": 40, "Ti 3d": 39, "B 2p": 19, "the rest": 2}, "states_at_the_fermi_level_per_eV_per_atom_of_its_element": {"Ti 3d": 0.55, "Nb 4d": 0.56, "B 2p": 0.066}}, "ground_state": {"method": "r²SCAN", "program": "our DFT code", "energy_above_hull_meV_per_atom": 0, "magnetic_order": "none"}, "notes_on_the_results": {"notes": ["Within 1.5 eV of the Fermi level the density of states, per eV and atom and averaged over about 0.1 eV, is highest (0.53) at +1.40 eV. Within 1.5 eV of the Fermi level it is lowest (0.047) at −1.20 eV."]}, "run_times": {"this_property": ["Our DFT code, r²SCAN single point with density of states (6 atoms, 1,014 k-points, 6,250-point k-mesh for the density of states): 18 s on 4 vCPUs (AMD EPYC)."]}}